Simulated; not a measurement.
{"material": "Fdd2 PdF₄(100) on I4₁22 CdAs₂(100)", "family": "junctions of semiconductors and insulators", "design": {"substrate": "CdAs2", "film": "PdF4", "fit": 1}, "method": "One abrupt interface between two stoichiometric slabs in vacuum, at 0 K, with the film strained to the substrate. Indices are on the axes of each space group's standard setting. Each crystal was relaxed beforehand in r²SCAN+rVV10 in VASP. The learned potential PET-MAD ranked its faces and endings, and with D3 chose the arrangement, and but for magnetic metals and some other magnets set the film's thinning and inner displacements and each slab's far face, which DFT holds as they are. r²SCAN+rVV10 in our DFT code (PAW, 480 eV, dipole correction) relaxed up to 6 Å on each side of the interface, and the same atoms of each slab alone, for up to three pairs of endings. The values are those of the pair with the highest work of separation less the cost of its two cuts, which is the potential's less what the bare slabs gain in DFT. Band edges are those of the unstrained bulk crystals in HSE06, plus any spin–orbit shift from r²SCAN in VASP, lined up by the atoms' potentials in each slab's middle, and followed to the interface along any field there.", "check_against_measurements": {"summary": "The valence offsets were compared with published measurements on 103 pairs, whatever face was measured, and the conduction offsets on 40, many of them derived from measured gaps. They were 0.91 and 0.93 eV off (root mean square). Half of the valence offsets were within 0.38 eV, but 19 missed by over 1 eV, and the worst by 3.9 eV. Sorted afterwards, those with a face that is said to be made neutral by a partly filled plane, or with a warning of a field, did no better than predicting no change, and those with a gap of over 6 eV were about 1.2 eV off. The work and the dipole are unchecked. About a fifth of the library was added after this comparison: most of its magnets, ordered alloys and semimetals, every crystal of over 24 atoms, and those with Pr, Nd or a noble gas.", "properties": {"valence offset": {"bar": "missed, with a mean error in a change of 0.92 eV, against a bar of 0.35 and 1.76 for predicting no change", "least_change_taken_as_resolved": "0.95 eV"}, "conduction offset": {"bar": "missed, with a mean error in a change of 0.70 eV, against a bar of 0.35 and 1.42 for predicting no change", "least_change_taken_as_resolved": "0.95 eV"}}}, "known_limit": "Our DFT code often warns that a k-mesh, which is shifted off Γ, lacks the crystal's symmetry. For 107 bulk crystals with that warning, the HSE06 gaps were within 0.1 eV of VASP's. Its effect on the slabs is untested.", "warnings": ["Nothing tests how far the two crystals would react in time, or whether this interface could be grown. Other faces, endings or oxygen contents can give very different values."], "caution": "Some of these results are doubtful; see the notes after them.", "substrate": {"formula": "CdAs2", "space_group": "I4_122", "lattice_lengths_A": [7.997, 7.997, 4.701], "face": "(100)", "cells_in_the_ending": 1, "outer_planes_before_relaxing": "Cd, As at 0.5 Å, As₂ at 2.0 Å (the cut goes through a plane of Cd₂, and leaves it partly filled, with Cd)", "on_the_relaxed_bare_face": "each element's outermost atom lies at a depth of 0.0 Å for As and 0.0 Å for Cd", "hse06_gap_eV": 0.91, "r2scan_rvv10_gap_without_spin_orbit_coupling_eV": 0.6, "spin_orbit_coupling_included": true, "bare_ionisation_energy_eV": 5.17, "bare_electron_affinity_eV": 4.26}, "film": {"formula": "PdF4", "space_group": "Fdd2", "lattice_lengths_A": [9.1, 9.437, 5.586], "face": "(100)", "cells_in_the_ending": 1, "outer_planes_before_relaxing": "F₂, Pd at 1.2 Å, F₄ at 2.4 Å (the cut goes through a plane of F₄, and leaves it partly filled, with F₂)", "on_the_relaxed_bare_face": "each element's outermost atom lies at a depth of 0.0 Å for F and 1.4 Å for Pd", "note": "The lattice lengths are the unstrained crystal's, and the bare levels the strained film's.", "hse06_gap_eV": 2.96, "r2scan_rvv10_gap_without_spin_orbit_coupling_eV": 1.27, "spin_orbit_coupling_included": true, "bare_ionisation_energy_eV": 12.27, "bare_electron_affinity_eV": 9.31}, "fit": "3 cells of PdF₄(100) on 2 of CdAs₂(100), with [010] along [01-1], in 75.2 Å² and 222 atoms; the film is strained by −1.4% and −3.6% in the plane and +2.2% along its normal", "values": {"valence_offset_eV": -1.93, "conduction_offset_eV": 0.12, "work_of_separation_J_per_m2": 2.58, "shortest_distance_across_A": 1.82, "interface_dipole_eV": 5.17, "alignment": "between types I and II, as the two conduction edges are nearly level"}, "standard_errors": {}, "definitions": {"valence_offset_eV": "The film's valence edge less the substrate's.", "conduction_offset_eV": "The film's conduction edge less the substrate's.", "work_of_separation_J_per_m2": "The energy to part the interface into two relaxed slabs, with the film still strained.", "shortest_distance_across_A": "The shortest distance between an atom of the substrate and one of the film.", "interface_dipole_eV": "How far joining raises the film's levels against the substrate's, from where a common vacuum level puts them."}, "search": ["the learned potential PET-MAD, with D3's dispersion, relaxed 32 placings, and has a work of separation of 2.83 J/m² for this one", "CdAs₂ ends, before relaxing and in one cell of its face, in Cd, As at 0.5 Å, As₂ at 2.0 Å (the cut goes through a plane of Cd₂, and leaves it partly filled, with Cd)", "PdF₄ ends, before relaxing and in one cell of its face, in F₂, Pd at 1.2 Å, F₄ at 2.4 Å (the cut goes through a plane of F₄, and leaves it partly filled, with F₂)"], "other_endings": [], "bonding": "shortest distance across 1.82 Å (F–As, the film's atom first); contacts within 1.17 times their covalent radii and 0.7 Å of both atoms' shortest: F–As 2.7 per nm² at 1.82–1.85 Å, F–Cd 10.6 per nm² at 2.06–2.34 Å", "structure": {"cell_A": [[4.701, 7.997, 0.0], [-4.701, 7.997, 0.0], [0.0, 0.0, 61.44]], "symbols": "Cd As As As As Cd Cd As As As As Cd Cd As As As As Cd Cd As As As As Cd Cd As As As As Cd Cd As As As As Cd Cd As As As As Cd Cd As As As As Cd Cd As As As As Cd Cd As As As As Cd Cd As As As As Cd Cd As As As As Cd F F Pd F F F F Pd F F F F Pd F F F F Pd F F F F Pd F F F F Pd F F F F Pd F F F F Pd F F F F Pd F F F F Pd F F F F Pd F F F F Pd F F F F Pd F F F F Pd F F F F Pd F F F F Pd F F F F Pd F F F F Pd F F F F Pd F F F F Pd F F F F Pd F F F F Pd F F F F Pd F F F F Pd F F F F Pd F F F F Pd F F F F Pd F F F F Pd F F F F Pd F F F F Pd F F", "substrate_atoms": 72, "positions_from_the_learned_potential_A": [[0.08, 8.5, 6.81], [-2.71, 10.2, 6.89], [0.59, 3.61, 8.33], [-1.85, 8.55, 8.51], [-0.54, 10.09, 9.9], [2.3, 4.06, 10.32], [-3.61, 8.09, 10.58], [-0.59, 13.99, 10.95], [2.94, 7.51, 12.44], [0.59, 4.48, 12.44], [1.76, 6.0, 13.96], [-0.0, 8.0, 14.44], [-1.18, 12.0, 14.44], [-2.94, 10.0, 14.93], [0.59, 3.51, 16.44], [-1.76, 8.48, 16.44], [-0.59, 10.0, 17.96], [2.35, 4.0, 18.44], [-3.53, 8.0, 18.44], [-0.59, 13.99, 18.92], [2.94, 7.51, 20.44], [0.59, 4.48, 20.44], [1.76, 6.0, 21.96], [-0.0, 8.0, 22.44], [-1.18, 12.0, 22.44], [-2.94, 10.0, 22.92], [0.59, 3.51, 24.44], [-1.76, 8.48, 24.44], [-0.59, 10.01, 25.92], [2.26, 3.95, 26.65], [-3.64, 7.93, 26.5], [-0.7, 13.98, 27.09], [2.96, 7.54, 28.66], [0.39, 4.52, 28.5], [1.6, 6.03, 30.09], [-0.4, 10.84, 29.93], [0.08, 0.51, 6.81], [1.99, 10.2, 6.89], [0.59, 11.6, 8.33], [2.85, 8.55, 8.51], [-0.54, 2.1, 9.9], [2.3, 12.06, 10.32], [1.09, 8.09, 10.58], [-0.59, 5.99, 10.95], [-1.76, 7.51, 12.44], [0.59, 12.48, 12.44], [-2.94, 6.0, 13.96], [4.7, 8.0, 14.44], [-1.18, 4.0, 14.44], [1.76, 10.0, 14.93], [0.59, 11.51, 16.44], [2.94, 8.48, 16.44], [-0.59, 2.0, 17.96], [2.35, 12.0, 18.44], [1.18, 8.0, 18.44], [-0.59, 6.0, 18.92], [-1.76, 7.51, 20.44], [0.59, 12.48, 20.44], [-2.94, 6.0, 21.96], [4.7, 8.0, 22.44], [-1.18, 4.0, 22.44], [1.76, 10.0, 22.92], [0.59, 11.51, 24.44], [2.94, 8.48, 24.44], [-0.59, 2.0, 25.92], [-2.22, 4.11, 26.28], [1.29, 8.16, 26.71], [-0.48, 6.09, 26.84], [-1.71, 7.67, 28.25], [0.83, 12.5, 28.28], [-2.32, 5.84, 29.69], [2.92, 10.74, 31.66], [-0.1, 6.05, 54.63], [-2.44, 4.89, 54.23], [-1.3, 5.94, 53.25], [0.04, 6.92, 52.11], [-2.15, 7.5, 53.72], [-0.2, 9.6, 52.68], [-2.5, 5.76, 51.68], [0.31, 8.57, 51.12], [0.98, 12.76, 49.66], [-1.42, 8.64, 50.45], [-1.35, 6.04, 49.61], [-3.8, 7.39, 49.98], [0.17, 6.02, 48.58], [-2.85, 8.66, 47.48], [-0.42, 7.35, 47.45], [-2.76, 6.02, 47.42], [-0.5, 9.99, 47.37], [-2.18, 4.69, 46.28], [-1.33, 8.61, 45.13], [1.05, 12.73, 45.16], [-3.65, 7.4, 45.05], [-1.32, 5.95, 45.07], [-2.18, 7.35, 43.93], [-0.5, 7.32, 42.83], [-2.77, 8.69, 42.8], [-0.41, 10.02, 42.77], [-2.85, 5.99, 42.72], [0.17, 8.69, 41.63], [1.02, 12.61, 40.48], [-1.3, 8.74, 40.51], [-1.3, 6.07, 40.4], [-3.68, 7.28, 40.42], [0.17, 6.02, 39.28], [-2.85, 8.66, 38.18], [-0.42, 7.35, 38.15], [-2.76, 6.02, 38.12], [-0.5, 9.99, 38.07], [-2.15, 4.7, 37.0], [-1.32, 8.68, 35.74], [1.06, 12.66, 35.91], [-3.64, 7.32, 35.21], [-1.31, 5.97, 35.77], [-1.96, 7.33, 34.44], [-0.13, 7.21, 33.61], [-2.5, 8.6, 32.99], [0.98, 11.95, 31.34], [-2.4, 6.0, 33.14], [0.55, 8.26, 32.13], [-0.71, 7.56, 30.85], [-3.69, 6.76, 30.53], [-0.1, 0.72, 54.63], [2.26, 7.56, 54.23], [3.4, 8.61, 53.25], [0.04, 1.59, 52.11], [2.55, 10.16, 53.72], [-0.2, 4.27, 52.68], [2.2, 8.42, 51.68], [0.31, 3.24, 51.12], [0.98, 7.43, 49.66], [-1.42, 3.31, 50.45], [3.35, 8.71, 49.61], [0.91, 10.06, 49.98], [0.17, 0.69, 48.58], [1.85, 11.32, 47.48], [-0.42, 2.02, 47.45], [1.94, 8.69, 47.42], [-0.5, 4.66, 47.37], [2.52, 7.36, 46.28], [-1.33, 3.28, 45.13], [1.05, 7.4, 45.16], [1.05, 10.07, 45.05], [3.38, 8.61, 45.07], [2.52, 10.02, 43.93], [-0.5, 1.99, 42.83], [1.93, 11.35, 42.8], [-0.41, 4.69, 42.77], [1.85, 8.65, 42.72], [0.17, 3.36, 41.63], [1.02, 7.28, 40.48], [-1.3, 3.41, 40.51], [3.4, 8.73, 40.4], [1.03, 9.94, 40.42], [0.17, 0.69, 39.28], [1.85, 11.32, 38.18], [-0.42, 2.02, 38.15], [1.94, 8.69, 38.12], [-0.5, 4.66, 38.07], [2.53, 7.34, 36.99], [-1.25, 3.26, 35.97], [1.05, 7.28, 35.89], [1.05, 9.95, 35.56], [3.44, 8.56, 35.77], [2.71, 10.02, 34.7], [-0.34, 2.22, 33.53], [2.11, 11.44, 33.58], [0.16, 3.76, 31.33], [2.12, 8.87, 33.2], [1.16, 2.13, 32.1], [-0.22, 1.27, 30.98], [1.3, 9.41, 30.63], [-0.1, 11.38, 54.63], [-2.44, 10.22, 54.23], [-1.3, 11.27, 53.25], [0.04, 12.25, 52.11], [2.55, 4.83, 53.72], [-0.2, 14.93, 52.68], [-2.5, 11.09, 51.68], [0.31, 13.9, 51.12], [0.98, 2.09, 49.66], [3.28, 5.98, 50.45], [-1.35, 11.37, 49.61], [0.91, 4.73, 49.98], [0.17, 11.35, 48.58], [1.85, 5.99, 47.48], [-0.42, 12.69, 47.45], [1.94, 3.36, 47.42], [4.2, 7.32, 47.37], [-2.18, 10.02, 46.28], [3.37, 5.95, 45.13], [1.05, 2.07, 45.16], [1.05, 4.74, 45.05], [-1.32, 11.28, 45.07], [2.52, 4.69, 43.93], [-0.5, 12.66, 42.83], [1.93, 6.02, 42.8], [4.29, 7.36, 42.77], [1.85, 3.32, 42.72], [0.17, 14.02, 41.63], [1.02, 1.95, 40.48], [3.4, 6.07, 40.51], [-1.3, 11.4, 40.4], [1.03, 4.61, 40.42], [0.17, 11.35, 39.28], [1.85, 5.99, 38.18], [-0.42, 12.69, 38.15], [1.94, 3.36, 38.12], [4.2, 7.32, 38.07], [-2.16, 10.02, 36.97], [3.29, 5.95, 35.76], [1.08, 1.97, 35.84], [0.93, 4.56, 35.14], [-1.32, 11.33, 35.8], [2.65, 4.62, 34.47], [-0.22, 12.65, 33.74], [2.1, 5.79, 33.08], [-0.39, 15.29, 32.84], [-2.22, 11.17, 33.12], [0.28, 13.69, 32.17], [-1.74, 12.83, 30.32], [-2.24, 10.02, 30.47]], "relaxed_positions_A": [[0.08, 8.5, 6.81], [-2.71, 10.2, 6.89], [0.59, 3.61, 8.33], [-1.85, 8.55, 8.51], [-0.54, 10.09, 9.9], [2.3, 4.06, 10.32], [-3.61, 8.09, 10.58], [-0.59, 13.99, 10.95], [2.94, 7.51, 12.44], [0.59, 4.48, 12.44], [1.76, 6.0, 13.96], [0.0, 8.0, 14.44], [-1.18, 12.0, 14.44], [-2.94, 10.0, 14.93], [0.59, 3.51, 16.44], [-1.76, 8.48, 16.44], [-0.59, 10.0, 17.96], [2.35, 4.0, 18.44], [-3.53, 8.0, 18.44], [-0.59, 13.99, 18.92], [2.94, 7.51, 20.44], [0.59, 4.48, 20.44], [1.76, 6.0, 21.96], [0.0, 8.0, 22.44], [-1.18, 12.0, 22.44], [-2.94, 10.0, 22.92], [0.59, 3.51, 24.44], [-1.76, 8.48, 24.44], [-0.57, 10.0, 25.96], [2.3, 3.92, 26.59], [-3.64, 7.89, 26.33], [-0.71, 14.01, 27.11], [3.01, 7.59, 28.71], [0.49, 4.5, 28.49], [1.61, 6.06, 30.1], [-0.42, 10.87, 29.94], [0.08, 0.51, 6.81], [1.99, 10.2, 6.89], [0.59, 11.6, 8.33], [2.85, 8.55, 8.51], [-0.54, 2.1, 9.9], [2.3, 12.06, 10.32], [1.09, 8.09, 10.58], [-0.59, 5.99, 10.95], [-1.76, 7.51, 12.44], [0.59, 12.48, 12.44], [-2.94, 6.0, 13.96], [4.7, 8.0, 14.44], [-1.18, 4.0, 14.44], [1.76, 10.0, 14.93], [0.59, 11.51, 16.44], [2.94, 8.48, 16.44], [-0.59, 2.0, 17.96], [2.35, 12.0, 18.44], [1.18, 8.0, 18.44], [-0.59, 6.0, 18.92], [-1.76, 7.51, 20.44], [0.59, 12.48, 20.44], [-2.94, 6.0, 21.96], [4.7, 8.0, 22.44], [-1.18, 4.0, 22.44], [1.76, 10.0, 22.92], [0.59, 11.51, 24.44], [2.94, 8.48, 24.44], [-0.57, 1.99, 25.94], [-2.23, 4.03, 26.32], [1.35, 8.2, 26.73], [-0.45, 6.1, 26.89], [-1.79, 7.62, 28.23], [0.8, 12.5, 28.29], [-2.35, 5.8, 29.7], [2.91, 10.78, 31.66], [-0.1, 6.02, 54.6], [-2.44, 4.86, 54.19], [-1.3, 5.91, 53.21], [0.04, 6.9, 52.07], [-2.15, 7.47, 53.69], [-0.2, 9.58, 52.64], [-2.49, 5.73, 51.64], [0.31, 8.54, 51.08], [0.99, 12.73, 49.63], [-1.41, 8.62, 50.41], [-1.35, 6.02, 49.57], [-3.79, 7.37, 49.94], [0.18, 5.99, 48.55], [-2.85, 8.63, 47.45], [-0.41, 7.33, 47.41], [-2.76, 6.0, 47.38], [-0.5, 9.96, 47.33], [-2.17, 4.66, 46.24], [-1.33, 8.59, 45.1], [1.06, 12.71, 45.12], [-3.64, 7.38, 45.02], [-1.32, 5.92, 45.04], [-2.17, 7.33, 43.9], [-0.5, 7.3, 42.8], [-2.76, 8.66, 42.76], [-0.41, 10.0, 42.73], [-2.85, 5.96, 42.68], [0.18, 8.66, 41.59], [1.02, 12.59, 40.45], [-1.29, 8.71, 40.47], [-1.29, 6.04, 40.36], [-3.67, 7.25, 40.39], [0.18, 5.99, 39.25], [-2.85, 8.63, 38.15], [-0.41, 7.33, 38.11], [-2.76, 6.0, 38.08], [-0.5, 9.96, 38.03], [-2.15, 4.67, 36.96], [-1.33, 8.64, 35.74], [1.07, 12.61, 35.86], [-3.63, 7.28, 35.23], [-1.3, 5.92, 35.74], [-1.97, 7.3, 34.41], [-0.17, 7.2, 33.55], [-2.5, 8.61, 33.01], [0.96, 11.98, 31.36], [-2.44, 5.98, 33.1], [0.54, 8.28, 32.09], [-0.72, 7.66, 30.75], [-3.7, 6.76, 30.53], [-0.1, 0.69, 54.6], [2.26, 7.53, 54.19], [3.4, 8.58, 53.21], [0.04, 1.57, 52.07], [2.55, 10.14, 53.69], [-0.2, 4.25, 52.64], [2.21, 8.4, 51.64], [0.31, 3.21, 51.08], [0.99, 7.4, 49.63], [-1.41, 3.29, 50.41], [3.36, 8.68, 49.57], [0.91, 10.03, 49.94], [0.18, 0.66, 48.55], [1.85, 11.3, 47.45], [-0.41, 2.0, 47.41], [1.94, 8.66, 47.38], [-0.5, 4.63, 47.33], [2.53, 7.33, 46.24], [-1.33, 3.26, 45.1], [1.06, 7.38, 45.12], [1.06, 10.04, 45.02], [3.38, 8.59, 45.04], [2.53, 9.99, 43.9], [-0.5, 1.97, 42.8], [1.94, 11.33, 42.76], [-0.41, 4.66, 42.73], [1.86, 8.63, 42.68], [0.18, 3.33, 41.59], [1.02, 7.25, 40.45], [-1.29, 3.38, 40.47], [3.41, 8.71, 40.36], [1.03, 9.92, 40.39], [0.18, 0.66, 39.25], [1.85, 11.3, 38.15], [-0.41, 2.0, 38.11], [1.94, 8.66, 38.08], [-0.5, 4.63, 38.03], [2.53, 7.31, 36.94], [-1.26, 3.22, 35.95], [1.05, 7.24, 35.84], [1.04, 9.88, 35.62], [3.44, 8.53, 35.74], [2.66, 9.99, 34.69], [-0.41, 2.2, 33.54], [2.03, 11.39, 33.59], [0.1, 3.81, 31.34], [2.1, 8.81, 33.2], [1.14, 2.14, 32.08], [-0.21, 1.28, 30.99], [1.32, 9.47, 30.63], [-0.1, 11.36, 54.6], [-2.44, 10.2, 54.19], [-1.3, 11.25, 53.21], [0.04, 12.23, 52.07], [2.55, 4.81, 53.69], [-0.2, 14.91, 52.64], [-2.49, 11.06, 51.64], [0.31, 13.87, 51.08], [0.99, 2.07, 49.63], [3.29, 5.95, 50.41], [-1.35, 11.35, 49.57], [0.91, 4.7, 49.94], [0.18, 11.33, 48.55], [1.85, 5.97, 47.45], [-0.41, 12.66, 47.41], [1.94, 3.33, 47.38], [4.21, 7.3, 47.33], [-2.17, 10.0, 46.24], [3.37, 5.92, 45.1], [1.06, 2.05, 45.12], [1.06, 4.71, 45.02], [-1.32, 11.25, 45.04], [2.53, 4.66, 43.9], [-0.5, 12.63, 42.8], [1.94, 6.0, 42.76], [4.3, 7.33, 42.73], [1.86, 3.3, 42.68], [0.18, 13.99, 41.59], [1.02, 1.92, 40.45], [3.41, 6.05, 40.47], [-1.29, 11.37, 40.36], [1.03, 4.59, 40.39], [0.18, 11.33, 39.25], [1.85, 5.97, 38.15], [-0.41, 12.66, 38.11], [1.94, 3.33, 38.08], [4.21, 7.3, 38.03], [-2.15, 9.99, 36.93], [3.27, 5.9, 35.75], [1.08, 1.95, 35.81], [0.88, 4.52, 35.08], [-1.33, 11.29, 35.76], [2.62, 4.59, 34.44], [-0.25, 12.64, 33.75], [2.1, 5.78, 33.07], [-0.39, 15.32, 32.85], [-2.21, 11.16, 33.08], [0.26, 13.72, 32.19], [-1.72, 12.91, 30.41], [-2.27, 10.04, 30.36]], "largest_force_eV_per_A": 0.06}, "notes_on_the_results": {"warnings": ["CdAs₂'s bare levels, and so the dipole, are those of its partly filled plane, and may be far from a real surface's. So may the line-up, where the crystals hardly bond.", "Alone, the slab of PdF₄ has states deep in its gap, as a face that isn't fully reconstructed does. Its bare levels, the dipole and the work may therefore be far from a real surface's, and so may the line-up where the crystals hardly bond.", "The joined cell has next to no gap in r²SCAN, so the offsets depend on how the states there are filled.", "The joined cell has rearranged, moving an atom of Cd in CdAs₂ by 1.8 Å and an atom of F in PdF₄ by 3.2 Å, and another search could end elsewhere.", "The crystals have begun to react or mix, and the values include that. These atoms have lost at least half of their shortest bonds to their own crystal, and are bonded to the other: 2 Cd of CdAs₂ (from As to F) and 1 F of PdF₄ (from Pd to As).", "Alone, the slab of CdAs₂ has rearranged, moving an atom of Cd by 4.2 Å. Its bare levels are that slab's, and the work is measured against it.", "Alone, the slab of PdF₄ has rearranged, moving an atom of F by 2.2 Å. Its bare levels are that slab's, and the work is measured against it.", "The calculated cell of PdF₄ differs in shape from its measured one by over 5%, so the fit and the strains may not be the real crystal's."]}, "run_times": ["structure search with the learned potential PET-MAD and D3 (222 atoms): 972 s on 16 vCPUs (AMD EPYC).", "r²SCAN+rVV10 potentials and edges of a bulk crystal in our DFT code, 2 runs (6 to 10 atoms): 7 to 9 s each on 16 vCPUs (AMD EPYC).", "HSE06 band edges of a bulk crystal in our DFT code, 2 runs (6 to 10 atoms): 19 to 24 s each on 16 vCPUs (AMD EPYC, Intel Xeon).", "r²SCAN+rVV10 relaxation of a slab in our DFT code, 3 runs (72 to 222 atoms): 184 to 1,085 s each on 16 vCPUs (Intel Xeon).", "r²SCAN+rVV10 single point of a slab in our DFT code (222 atoms): 894 s on 60 vCPUs (Intel Xeon).", "r²SCAN+rVV10 single point of a slab in our DFT code, 2 runs (72 to 150 atoms): 216 to 335 s each on 16 vCPUs (Intel Xeon)."]}